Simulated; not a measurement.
{"formula": "CHKN2", "space_group": "P2_12_12_1", "property": "second-order optical susceptibility", "method": {"name": "r²SCAN perturbation theory to third order, for the electrons at low frequency with the ions held, on the structure from r²SCAN+rVV10", "program": "The DFT code, with our own scripts for the figures over directions", "known_error": "In our tests on 17 crystals with gaps over 1.5 eV in r²SCAN, a main entry was typically 15% from the one measured with infrared light and at worst 3 times it, in NaNO₂, and small entries were far rougher."}, "notes": ["The response has local fields but no excitons, and keeps r²SCAN's own gap, which is about 4.5 eV on its k-mesh, though a mesh can miss the band edges.", "d is half of χ⁽²⁾, in Voigt's notation with x, y and z along a, b and c. Symmetry, and Kleinman's at low frequency, gives the entries that aren't listed, and all change sign in the inverted crystal.", "A powder's d is Kurtz and Perry's root mean square over orientations, which ignores phase matching. The largest d is a size, without its sign.", "Miller's ratio is the powder's d over the cube of the mean linear susceptibility.", "The remaining notes are on the crystal's structure and ground state.", "The gap in r²SCAN+rVV10 is typically 20 to 30% too narrow, by our tests."], "values": {"powder_d_pm_per_V": 0.18, "largest_d_with_pump_and_harmonic_polarised_alike_pm_per_V": 0.24, "light_polarised_for_that_d": "at θ = 55° from z and φ = 45° from x", "d_pm_per_V": {"d14": 0.21}, "refractive_indices_for_light_polarised": {"along a": 1.602, "along b": 1.586, "along c": 1.59}, "miller_ratio_pm_per_V": 0.049}, "structure": {"cell": {"a": 7.059, "b": 8.863, "c": 8.89}, "sites": [["K", "4a", 0.0087, 0.2463, 0.1452], ["K", "4a", 0.2384, 0.106, 0.5094], ["C", "4a", 0.0185, 0.2548, 0.8097], ["C", "4a", 0.2291, 0.4413, 0.4951], ["N", "4a", 0.114, 0.4335, 0.3972], ["N", "4a", 0.1152, 0.8499, 0.703], ["N", "4a", 0.1324, 0.1574, 0.8301], ["N", "4a", 0.1371, 0.5607, 0.0908], ["H", "4a", 0.0752, 0.9533, 0.7442], ["H", "4a", 0.1729, 0.5209, 0.1955]], "relaxed_in": "r²SCAN+rVV10", "starting_structure": "a measured one from the Crystallography Open Database"}, "ground_state": {"method": "r²SCAN+rVV10", "program": "dft", "energy_above_hull_meV_per_atom": 21, "magnetic_order": "none"}, "notes_on_the_results": {"notes": ["The CN groups and groups that contain hydrogen are held in one orientation here. In a real crystal such groups often turn or are disordered, which can average their share of the effect away."]}, "run_times": {"this_property": ["r²SCAN DFPT Raman tensors and χ⁽²⁾ with their ground state (40 atoms, 12 k-points, 3×3×3 k-mesh for the density and further k-points of its own for the field's response): 2.4 min on 16 vCPUs (Intel Xeon)."]}}